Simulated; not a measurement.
{"formula": "Co2Sn3Te3", "space_group": "R-3", "property": "surface energy and band edges", "of": {"face": "(0 1 -1 2)", "terminations": ["half a plane of Sn, with Te at 0.88 Å beneath it as cut", "half a plane of Sn, with 2 Te at 0.16 Å beneath it as cut"]}, "method": {"name": "r²SCAN on a slab, with HSE06 for the band edges that are marked so", "program": "dft", "known_error": "In our tests on ten faces, ionisation energies were on average 0.4 eV off in HSE06 and 0.8 in r²SCAN, and up to 1.1 and 1.7 too low (MgO), and seven faces' affinities 0.3 and 0.4 eV off on average, and up to 0.9 and 1.2; the surface energy is untested."}, "notes": ["The slab has no spin, so any moment that Co would take up at the face is left out.", "The band edges given are the crystal's own.", "The surface stress is rough: in our test on one face of a metal, it went from 0.8 to 1.9 N/m with the mesh and the thickness.", "The cut leaves half of one plane on each side, and a face that ends in a whole plane can have very different values.", "The slab's two sides differ, so its energy and stress are their means, and any pair of numbers is in the order of the terminations.", "The slab is bare and stoichiometric. A learned potential (PET-OMat) chose its cut and starting positions, from which r²SCAN relaxed it, with its middle held. A reconstruction may have been missed.", "The values leave out spin–orbit coupling."], "caution": "Some of these results are doubtful; see the notes after them.", "values": {"mean_surface_energy_J_per_m2": 0.92, "ionisation_energy_eV": [4.67, 4.86], "electron_affinity_eV": [3.94, 4.13], "ionisation_energy_hse06_eV": [4.7, 4.95], "electron_affinity_hse06_eV": [3.63, 3.88], "work_function_eV": [4.5, 4.69], "mean_tensile_surface_stress_averaged_over_directions_N_per_m": 0.2, "outer_atoms_move_out_from_slab_middle_A": [{"Sn": -0.25}, {"Sn": -0.11}]}, "structure": {"cell": {"a": 12.929, "c": 15.806}, "sites": [["Co", "6c", 0, 0, 0.2478], ["Co", "18f", 0.0007, 0.4986, 0.7538], ["Sn", "18f", 0.0047, 0.1635, 0.661], ["Sn", "18f", 0.0508, 0.2687, 0.9483], ["Te", "18f", 0.0115, 0.8376, 0.8341], ["Te", "18f", 0.0558, 0.4505, 0.1049]], "relaxed_in": "r²SCAN", "starting_structure": "a calculated one from the Materials Project", "slab": {"atoms": 96, "thickness_A": 19.4, "surface_cell": {"a": 9.14, "b": 12.93, "gamma": 90.0}}}, "ground_state": {"method": "r²SCAN", "program": "dft", "energy_above_hull_meV_per_atom": 0, "magnetic_order": "none"}, "notes_on_the_results": {"notes": ["Relaxing moves Sn atoms by up to 1.1 Å, so the values are of a face that has rearranged, and may no longer end as it was cut.", "The slab has next to no gap, because its faces have states of their own or charge passes between them. Moments or a larger reconstruction could open a gap and lower the energy.", "HSE06 was run on a mesh that is coarse for a slab with no gap, so its band edges are less sure.", "The cut breaks 5.1 Sn–Te (2.93 to 3.12 Å), 3.4 Co–Sn (2.51 to 2.54 Å) and 3.4 Co–Te (2.53 to 2.56 Å) bonds per nm², besides 2.5 Sn–Te (3.37 to 3.39 Å) contacts, for the two new faces together.", "Another cut of this face gives 0.88 J/m², as the mean of its two sides.", "The remaining notes are on the crystal's structure and ground state.", "Without spin–orbit coupling, a narrow gap in r²SCAN of a compound of Sb, Te, Hg or Tl can be too wide as well as too narrow."]}, "run_times": {"this_property": ["The learned potential PET-OMat, first guess at the structure, which DFT may not use (32 atoms): 12 s on 4 vCPUs (AMD EPYC).", "The learned potential PET-OMat, screening and relaxations of candidate slabs, 3 runs (at most 128 atoms): from 2.4 min (1 face) to 9.0 min (15 faces) on 16 vCPUs, summing to 14 min.", "r²SCAN single point, 32 runs: from 17 s (32 atoms, 4×4×4 k-mesh) to 20 min (192 atoms, 6 k-points, cell with vacuum) on 16 vCPUs, summing to 2.5 h.", "r²SCAN single point, 2 runs (192 atoms, 15 k-points, cell with vacuum): 19 to 20 min each on 32 vCPUs (Intel Xeon).", "r²SCAN relaxation in a fixed cell, 14 runs (cell with vacuum): from 94 s (64 atoms, 9 k-points, 6 steps) to 11 min (96 atoms, 12 k-points, 8 steps) on 16 vCPUs, summing to 63 min.", "r²SCAN relaxation in a fixed cell (192 atoms, 6 k-points, cell with vacuum, 5 steps): 7.8 min on 32 vCPUs (AMD EPYC).", "r²SCAN single point with band energies, 4 runs: from 11 s (32 atoms, 3×3×3 k-mesh, bands at 1 k-point) to 12 min (96 atoms, 30 k-points, bands at 14 k-points, cell with vacuum) on 16 vCPUs (AMD EPYC), summing to 19 min.", "r²SCAN single point with band energies (192 atoms, 15 k-points, bands at 10 k-points, cell with vacuum): 22 min on 32 vCPUs (Intel Xeon).", "HSE06 single point with band energies (32 atoms, 2×2×2 k-mesh, bands at 5 k-points): 42 s on 32 vCPUs (AMD EPYC).", "HSE06 single point (32 atoms, 2×2×2 k-mesh): 5.3 min on 16 vCPUs (Intel Xeon).", "HSE06 single point, 4 runs (64 atoms, cell with vacuum): from 13 min to 17 min (both of those: 6 k-points) on 16 vCPUs, summing to 60 min.", "Together these used 120 vCPU-hours.", "These runs were for 7 cuts of its faces together."]}}